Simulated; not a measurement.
{"formula": "Rb2MgBr4", "space_group": "P2_1/m", "property": "relaxed structure and formation energy", "method": {"name": "r²SCAN+rVV10", "program": "dft"}, "notes": ["A learned potential took the relaxation's first steps, and DFT finished it. No distortion of lower symmetry was looked for, except any that an order of spins or orbitals brings, so the crystal may be unstable against one.", "The hull is built from a list of measured and predicted phases of these elements, in the same method. Most of those were relaxed by a learned potential and then loosely by DFT, which in a few left the potential's cell as it was.", "A label such as Rb1 counts that element's sites, in the structure's order.", "The formation energy is relative to bcc Rb, hcp Mg and solid Br₂.", "The gap of a halide in r²SCAN+rVV10 is typically 25 to 35% too narrow, by our tests."], "values": {"formation_energy_eV_per_atom": -1.869, "energy_above_hull_meV_per_atom": 23, "cohesive_energy_eV_per_atom": 3.21, "band_gap_eV": 4.73, "gap_is_direct": true, "least_direct_gap_eV": 4.73, "density_g_per_cm3": 3.44, "volume_Å3_per_atom": 35.46, "magnetic_order": "none", "dimensions_of_bonding": 3, "is_polar": false, "nearest_neighbours_Å": {"Mg–Br": 2.46, "Rb–Br": 3.38}, "neighbours": {"Rb1": "9 Br at 3.38 to 3.97 Å and 1 Mg at 3.86 Å", "Rb2": "8 Br at 3.40 to 3.86 Å", "Mg": "4 Br (1 at 2.46, 2 at 2.47 and 1 at 2.50 Å) [MgBr₄ tetrahedron, angles 102 to 115°]", "Br1": "1 Mg at 2.46 Å and 4 Rb (1 at 3.38, 1 at 3.40 and 2 at 3.86 Å)", "Br2": "1 Mg at 2.50 Å and 5 Rb at 3.47 to 3.97 Å", "Br3": "1 Mg at 2.47 Å and 4 Rb at 3.44 to 3.57 Å"}, "lowest_mixture_of_other_formulas": [{"formula": "Rb4MgBr6", "space_group": "R-3c", "share_of_atoms": 0.524, "formation_energy_eV_per_atom": -1.931, "structure_is_from": "Alexandria"}, {"formula": "RbMgBr3", "space_group": "P6_3/mmc", "share_of_atoms": 0.476, "formation_energy_eV_per_atom": -1.848, "structure_is_by_analogy": true}], "energy_above_that_mixture_meV_per_atom": 23}, "structure": {"cell": {"a": 7.266, "b": 7.51, "c": 9.684, "beta": 110.04}, "sites": [["Rb", "2e", 0.1932, 0.25, 0.0374], ["Rb", "2e", 0.2989, 0.25, 0.5837], ["Mg", "2e", 0.7919, 0.25, 0.2155], ["Br", "2e", 0.5716, 0.25, 0.3604], ["Br", "2e", 0.6221, 0.25, 0.9433], ["Br", "4f", -0.019, 0.0068, 0.722]], "relaxed_in": "r²SCAN+rVV10", "before_relaxation": {"source": "a calculated one from the Alexandria database", "space_group": "P2_1/m", "cell": {"a": 7.883, "b": 7.693, "c": 9.71, "beta": 108.61}, "sites": [["Rb", "2e", 0.2136, 0.25, 0.0515], ["Rb", "2e", 0.2804, 0.25, 0.5705], ["Mg", "2e", 0.77, 0.25, 0.2028], ["Br", "2e", 0.5779, 0.25, 0.3645], ["Br", "2e", 0.5971, 0.25, 0.9371], ["Br", "4f", 0.0123, 0, 0.738]]}}, "notes_on_the_results": {"notes": ["Another structure of this formula, one built by analogy with a form of Rb₂MgCl₄, in space group I4/mmm, lies 14 meV per atom below the crystal. That structure has a formation energy of −1.883 eV per atom and 33.8 Å³ per atom, and is listed with 7 atoms in its primitive cell. On its own mesh of k-points, that structure's gap is 4.5 eV in r²SCAN+rVV10.", "No moments survive from a start with parallel spins.", "The band gap is direct, at Γ."], "on_the_method": {"known_error": "On compounds with a large volume per atom in our tests, it missed measured formation enthalpies by 0.06 eV per atom and volumes by 1.7% on average. Its competing phases and elements may have used any of our builds. Put on one zero, their energies agreed within 0.13 meV per atom in nine of ten, but about one magnetic run in fifty ended in another state."}}, "run_times": {"relaxation_and_ground_state": ["The learned potential PET-MAD, first guess at the structure, which DFT may not use (14 atoms): 6 s on 4 vCPUs (AMD EPYC).", "r²SCAN+rVV10 single point (14 atoms, 3×3×3 k-mesh, spin-polarised): 11 s on 16 vCPUs (Intel Xeon).", "r²SCAN+rVV10 relaxation, 2 runs (14 atoms): 12 s (80 k-points, 2 steps) and 25 s (3×3×3 k-mesh, 7 steps) on 16 vCPUs (Intel Xeon).", "r²SCAN+rVV10 single point with band energies, 2 runs (14 atoms, 24 k-points): 14 s (bands at 75 k-points) and 14 s (bands at 17 k-points) on 16 vCPUs (Intel Xeon).", "Together these used 21 vCPU-minutes."]}}